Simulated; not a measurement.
{"formula": "C6H7NO3S", "space_group": "Pca2_1", "property": "spin–orbit splittings at the band edges", "method": {"name": "r²SCAN with spin–orbit coupling", "program": "dft", "known_error": "In our tests on 11 semiconductors with no atom heavier than tellurium, r²SCAN's split-off energies were typically 5% under the measured ones (in Carrier and Wei, arXiv:cond-mat/0403409), while its gaps are usually too narrow, and its spin splittings have had only one test against measurement (Sakano et al., arXiv:1205.3005)."}, "notes": ["The bands, and so the gap, were made self-consistent with spin–orbit coupling, with no atom moved.", "Coordinates of k are in the reciprocal axes of the conventional cell.", "The remaining notes are on the crystal's structure and ground state.", "In a crystal of molecules, the gap in r²SCAN+rVV10 was typically 35 to 45% narrower than by G₀W₀ in our tests."], "structure": {"cell": {"a": 7.439, "b": 7.21, "c": 13.787}, "sites": [["C", "4a", 0.0326, 0.2353, 0], ["C", "4a", 0.0338, 0.7376, 0.3045], ["C", "4a", 0.0695, 0.6173, 0.4658], ["C", "4a", 0.0733, 0.1183, 0.8392], ["C", "4a", 0.1038, 0.6045, 0.367], ["C", "4a", 0.1064, 0.1042, 0.938], ["H", "4a", 0.0672, 0.8166, 0.6353], ["H", "4a", 0.1028, 0.3418, 0.1331], ["H", "4a", 0.1461, 0.1128, 0.1216], ["H", "4a", 0.1223, 0.5155, 0.5161], ["H", "4a", 0.1306, 0.0182, 0.7894], ["H", "4a", 0.1857, 0.4926, 0.3386], ["H", "4a", 0.1872, -0.0083, 0.9667], ["O", "4a", 0.0685, 0.2321, 0.6231], ["O", "4a", 0.1798, 0.5548, 0.163], ["O", "4a", 0.2244, 0.8859, 0.1685], ["N", "4a", 0.0568, 0.217, 0.1041], ["S", "4a", 0.092, 0.7333, 0.1796]], "relaxed_in": "r²SCAN+rVV10", "starting_structure": "a measured one from the Crystallography Open Database"}, "values": {"r²SCAN_gap_without_the_coupling_eV": 4.62, "r²SCAN_gap_with_the_coupling_eV": 4.61, "valence_top_at": "near k = (0.15, 0.25, 0)", "conduction_bottom_at": "Γ", "valence_spin_splitting_meV": 2, "conduction_spin_splitting_meV": 0, "conduction_spin_splitting_coefficient_α_eV_Å": "under 0.05"}, "ground_state": {"method": "r²SCAN+rVV10", "program": "dft", "energy_above_hull_meV_per_atom": 183, "magnetic_order": "none"}, "notes_on_the_results": {"notes": ["Without the coupling, neither edge is a threefold level that lies clear of the other bands, so no split-off energy is given.", "Spins at the valence edge: the band's two branches lie 2.2 meV apart. The edge is a valley away from the k-points at which time reversal makes them meet, so it has no linear coefficient.", "Spins at the conduction edge: the band's two branches lie within 1 meV of each other. Near Γ they have no splitting that is linear in k, or one with a coefficient under 0.05 eV Å."]}, "run_times": {"this_property": ["r²SCAN single point, 2 runs (72 atoms): 26 s (18 k-points) and 32 s (75 k-points) on 16 vCPUs (Intel Xeon).", "r²SCAN single point with band energies, 2 runs (72 atoms, 18 k-points): 52 s (bands at 21 k-points) and 66 s (bands at 37 k-points) on 16 vCPUs (Intel Xeon).", "r²SCAN+SOC single point with band energies (72 atoms, 18 k-points, with a search for the band edges over many further k-points): 8.0 min on 16 vCPUs (Intel Xeon).", "Together these used 2.9 vCPU-hours."]}}